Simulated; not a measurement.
{"formula": "MnCoSi", "space_group": "Pnma", "property": "magnetic moments under pressure", "method": {"name": "r²SCAN, from cells of slightly less and more volume with the shape and atoms relaxed, at 0 K", "program": "dft", "known_error": "In our tests of r²SCAN on three strongly magnetic metals, the net moment's fall with pressure was within 12% of the measured one in two of them, but three times too small in YFe₂, and in 29 crystals whose d ln m/d ln V was 1 or more, another meta-GGA found no magnetic order in half, and typically differed by a factor of two in the rest."}, "notes": ["r²SCAN can give V, Cr or Mn moments that are too large, or that the real metal lacks, and may then make it far too soft. In one test, on ten metals in which a third or more of the atoms were of those elements and had at least 1 μB, three bulk moduli were 24 to 43% below the measured ones, and the rest within 18%.", "The remaining notes are on the crystal's structure and ground state.", "r²SCAN can give a metal moments that are too large, or that the real one lacks, and can choose the wrong order.", "r²SCAN's large moments on Mn made several metals' volumes over 5% too large in our tests."], "values": {"log_moment_slope_with_log_volume": 0.55, "hydrostatic_bulk_modulus_GPa": 162}, "structure": {"cell": {"a": 5.766, "b": 3.698, "c": 6.749}, "sites": [["Mn", "4c", 0.017, 0.25, 0.187], ["Co", "4c", 0.1612, 0.25, 0.5583], ["Si", "4c", 0.2755, 0.25, 0.8783]], "relaxed_in": "r²SCAN", "starting_structure": "a measured one from the Crystallography Open Database"}, "ground_state": {"method": "r²SCAN", "program": "dft", "energy_above_hull_meV_per_atom": 0, "magnetic_order": "ferromagnetic"}, "notes_on_the_results": {"notes": ["With 2% less and more volume (steps of 0.02 in ln V), and the shape and atoms relaxed, in the same magnetic order, the pressure changes by +3.35 and −3.13 GPa, which is a bulk modulus of 162 GPa. Each 1% of volume changes a by 0.51%, b by 0.34% and c by 0.14%.", "The integral of the spin density's size, which is 1.56 μB per atom, changes by −1.20% when squeezed and by +1.01% when stretched, so d ln m/d ln V is 0.55. The net moment changes by −0.040 and +0.029 μB per formula unit."]}, "run_times": {"this_property": ["r²SCAN relaxation in a fixed cell, 6 runs (12 atoms, 600 k-points, spin-polarised): from 88 s (5 steps) to 3.9 min (4 steps) on 16 vCPUs, summing to 16 min."]}}